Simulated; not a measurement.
{"formula": "Nb2MoMn", "space_group": "Pmma", "property": "magnetic ground state among collinear orders", "method": {"name": "r²SCAN", "program": "dft", "known_error": "On metals of V to Ni other than oxides and halides in our tests, it told rightly whether a magnet has a net moment or is an antiferromagnet in 82 of 96, made strong magnets' net moments 14% too large on average, and gave moments to 13 of 22 that have no magnetic order. Its competing phases and elements may have used any of our builds. Put on one zero, their energies agreed within 0.13 meV per atom in nine of ten, but about one magnetic run in fifty ended in another state."}, "notes": ["The moments are spins alone, and a site's is that within a sphere whose radius is about 0.4 of its atom's shortest bond.", "A label such as Nb1 counts that element's sites, in the structure's order.", "Plain r²SCAN's moments in the antiferromagnetic metals that we tested were about right where the measured ones are large, but 1 to 2 μB too high where those are about 2 μB or less. Plain r²SCAN also gives moments, small or large, to many metals that have no magnetic order."], "caution": "Some of these results are doubtful; see the notes after them.", "values": {"magnetic_order": "antiferromagnetic", "kind_of_order_is_decided_in_this_method": true, "net_moment_μB_per_formula_unit": 0.0, "site_moments_μB": {"Nb1": [0.73, -0.73], "Nb2": [0.24, -0.24], "Mo": [0.14, -0.14], "Mn": [2.57, -2.57]}, "list_of_orders": [{"order": "the ground state's order (spins opposed in none of the Mn–Mn pairs at 3.06 Å, none at 3.22 Å and all at 7.24 Å)", "energy_meV_per_magnetic_atom": -31}, {"order": "parallel spins on Mn with Nb1 opposed", "energy_meV_per_magnetic_atom": 0}, {"order": "spins opposed in none of the Mn–Mn pairs at 3.06 Å, all at 3.22 Å and none at 7.24 Å", "energy_meV_per_magnetic_atom": 94}, {"order": "spins opposed in all of the Mn–Mn pairs at 3.06 Å, none at 3.22 Å and all at 7.24 Å", "energy_meV_per_magnetic_atom": 129}]}, "structure": {"cell": {"a": 4.44, "b": 3.215, "c": 8.994}, "sites": [["Nb", "2e", 0.25, 0, 0.1233], ["Nb", "2e", 0.25, 0, 0.6249], ["Mo", "2f", 0.25, 0.5, 0.3688], ["Mn", "2f", 0.25, 0.5, 0.8829]], "relaxed_in": "r²SCAN", "starting_structure": "a calculated one from the Alexandria database"}, "ground_state": {"method": "r²SCAN", "program": "dft", "energy_above_hull_meV_per_atom": 67}, "notes_on_the_results": {"notes": ["By their coarse meshes of k-points, the list's energies can be several meV off.", "Spins are parallel out to 7.12 Å, and opposed in all of the Mn–Mn pairs at 7.24 Å and in none at 7.69 Å. The spins form (001) layers 2.1 to 6.9 Å apart, two up and two down.", "This is the lowest state found from 23 collinear starts. The list's distances and energies, per Mn, are from rougher runs with fewer k-points, on one structure close to the final one. With the two compared states relaxed and with the full k-points, this state lies 31 meV per Mn below the state whose large Mn spins are parallel."]}}